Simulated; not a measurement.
{"defect": "interstitial O", "place": "0.8 Å into the amorphous InGa₃Zn₂O₈ from interface 1, amorphous InGa₃Zn₂O₈ under amorphous Al₂O₃", "stack": "amorphous Al₂O₃ on amorphous InGa₃Zn₂O₈", "series": ["interstitial O in a stack of amorphous Al₂O₃ on amorphous InGa₃Zn₂O₈, by its depth at interface 1, amorphous InGa₃Zn₂O₈ under amorphous Al₂O₃"], "model": "The clean cell has 270 atoms and is 11.0 × 11.0 Å in the plane. It repeats 14 Å of amorphous InGa₃Zn₂O₈ and 11 Å of amorphous Al₂O₃, with no vacuum. The periodic stack has 14 Å of amorphous InGa₃Zn₂O₈ and 11 Å of amorphous Al₂O₃, with two abrupt interfaces and no hydrogen. Both glasses were melted and quenched together, with walls to keep their cations from mixing, on the learned potential NEP89, and then annealed on the learned potential PET-MAD, while a restraint kept the layers from polarising along the normal. This one was chosen from 8 that r²SCAN relaxed, by their energies, gaps, built-in fields and odd coordinations. It was quenched as InGaZnO₄, and Ga then replaced half of the In, evenly in depth and on the sites with fewer neighbours. r²SCAN aged it by keeping whichever of 1022 local disturbances lowered it, and relaxed its atoms and its period at a fixed area. The glass rearranged on that replacement, with atoms moving by up to 2.2 Å, so a site may have other neighbours than in the InGaZnO₄ stack. It is one model of many possible local structures.", "method": "Plane-wave PAW DFT in our DFT code, with waves that fade out about a cutoff of 510 eV and end at 561, the one k-point (¼, ¼, ¼) and 0.01 eV of Gaussian smearing. The meta-GGA r²SCAN and the screened hybrid HSE06 each relaxed all the atoms, at a fixed lattice. The learned potential PET-MAD, which knows no charge, relaxed 126 starts near this site and proposed 32 forms. Rough neutral single points, and then the relaxed states' orbitals, suggested which charges could be stable with the Fermi level between about 0.0 and 4.5 eV on HSE06's scale below. No charge past ±4 was tried, nor past ±2 in a cell that differs from the clean one only by an O atom or an added H. r²SCAN relaxed the likeliest forms, and some that were built by rule, with the charge +2, +1, 0, −1 or −2. In each charge that it held, it also relaxed any new form among the lowest two that another learned potential found from those forms and 32 or more distortions. That search had two rounds, whose starts and forms are counted together, repeats included. The second had more and other distortions, and handed up to twice as many forms to r²SCAN. HSE06 relaxed the lowest of them and further starts, with the charge +2, +1, 0, −1 or −2. Each charge's lowest state was then solved again, in every functional, with a free spin and a search for lower electronic states. A charge counts only if it stays at the defect. Its periodic images are removed by this study's own solution of Komsa and Pasquarello's model, with a Gaussian charge and a fitted dipole between layers of calculated permittivity, lined up at the far atoms. As a check, HSE06 relaxed each state again in a cell of twice the area, without that search. A layer's band edges are calculated apart, in the same functional on a k-mesh, and lined up by the potential at its inner atoms. They are the bulk material's, and lack a thin layer's confinement, though a monolayer's are those of the lone sheet. A crystal's have r²SCAN's shift from spin–orbit coupling, which nothing else has, and a glass's lie in the tails of its bands. No energy has vibrations or temperature.", "known_errors": "Against 10 measured levels of dangling bonds at Si and SiC under SiO₂, HSE06 was 0.58 eV off on average (28% of the gap). That failed our check, as it did no better between like cases than predicting no change. On Si its +1/0 levels were on average 0.31 eV too low (28%), and its 0/−1 levels 0.13 eV too high (12%). On SiC those of a C adatom over a second-layer C, which may not be the measured centre, were 2.01 eV too high (62%). Against 46 measured levels of main-group defects in bulk crystals, placed in the middle of such stacks' channels, HSE06 gave a value for 43, and was 0.13 eV off on average (7% of the gap). That missed our marks, but beat predicting no change between like cases. Against 24 measured levels of transition metals placed likewise, HSE06 was 0.18 eV off on average (13% of the gap). That passed our check. Against 9 measured levels in insulators, which are less surely assigned, HSE06 gave a value for 7, and was 0.54 eV off on average (8% of the insulator's calculated gap), mostly too low. That missed our marks, but beat predicting no change between like cases. Against 36 measured valence offsets at insulators, HSE06 was 0.73 eV off on average (36% of their size), mostly too low. That missed our marks, but beat predicting no change between like cases. HSE06's isotropic hyperfine couplings were a median of 22% from 9 measured ones. That missed our marks, but beat predicting no change between like cases. A 4×4 k-mesh moved r²SCAN's formation energies of seven defects by up to 0.03 eV (about 1%) in a stack on Si that is 12 Å wide, and a Si vacancy's by 0.18 eV (about 5%) in one of 11 Å. The search for forms had one round unless the method says two, and it can miss a lower one, above all in a glass. After one round, a harder search put some charge over 0.1 eV lower in r²SCAN in 18 of 70 random defects, by 0.55 eV on average (19% of those formation energies) and up to 1.3. After two, a third round did so in 8 of 50 others, by 0.47 eV on average (23% of those formation energies) and up to 1.0. A state with fewer than two unpaired electrons had our DFT code's light search for lower electronic states, and its standard one lowered none of 180 such states. In 139 defects, VASP's r²SCAN levels on the same structures differed by 0.02 eV on average (0.8% of the first layer's HSE06 gap).", "notes": ["In HSE06 these atoms have left their sites in the clean stack, by up to 1.5 Å: in charge −1, O84. The energies and levels of such a charge include that rearrangement.", "In HSE06's charge −2 the stack has rebonded well beyond the defect, and an atom over 5 Å away has moved by over 1 Å. Its energy and levels include that rearrangement.", "In HSE06's charge −1 and −2 the added atom has displaced one of the stack's own, which leaves O84 or O102 as the interstitial. ", "A cell of twice the area moves HSE06's energy of charge −2 by +0.17 eV, so the values aren't converged to better than that.", "A level within about 1 eV of an edge of amorphous InGa₃Zn₂O₈ may be that of a carrier which the glass traps by itself, beside the defect.", "In charge −1 it lies 2.2 Å into the amorphous InGa₃Zn₂O₈ from interface 1, amorphous InGa₃Zn₂O₈ under amorphous Al₂O₃.", "In charge −2 it lies 2.5 Å into the amorphous InGa₃Zn₂O₈ from interface 1, amorphous InGa₃Zn₂O₈ under amorphous Al₂O₃.", "In HSE06 the valence band of amorphous Al₂O₃ reaches into the gap of amorphous InGa₃Zn₂O₈, to 0.26 eV, so a level or a Fermi level under that lies in that band."], "conventions": "Edges, levels and orbitals count from each functional's own valence edge of amorphous InGa₃Zn₂O₈, where that layer comes nearest to the defect. A formation energy has the Fermi level there, and exchanges atoms with O₂ molecules. Atoms keep their numbers in the clean stack. The near atoms' places count from the defect's centre, with z across the layers. Each is at its periodic image nearest that, so a bond may cross the cell's edge. An IAO charge is an atom's charge in our DFT code's intrinsic atomic orbitals. A distortion includes any shift of whole layers against each other, which so small a cell can exaggerate.", "band_edges_eV": {"HSE06": {"amorphous InGa₃Zn₂O₈": {"valence": 0.0, "conduction": 2.86}, "amorphous Al₂O₃": {"valence": 0.26, "conduction": 5.69}}, "HISS": {"amorphous InGa₃Zn₂O₈": {"valence": 0.0, "conduction": 3.81}, "amorphous Al₂O₃": {"valence": 0.19, "conduction": 6.7}}, "TASK": {"amorphous InGa₃Zn₂O₈": {"valence": 0.0, "conduction": 2.71}, "amorphous Al₂O₃": {"valence": 0.15, "conduction": 6.27}}, "r²SCAN": {"amorphous InGa₃Zn₂O₈": {"valence": 0.0, "conduction": 1.71}, "amorphous Al₂O₃": {"valence": 0.19, "conduction": 4.56}}}, "lowest held charges as the Fermi level rises through the gap of amorphous InGa₃Zn₂O₈": {"HSE06": ["+1", "0", "−2"], "HISS": ["+1", "0", "−2"], "TASK": ["+1", "0", "−2"], "r²SCAN": ["+1", "0", "−2"]}, "charge_transition_levels": [{"charges": "+1/0", "eV": {"HSE06": 1.69, "HISS": 2.34, "TASK": 0.71, "r²SCAN": 0.71}, "against amorphous InGa₃Zn₂O₈": {"in the gap": ["HSE06", "HISS", "TASK", "r²SCAN"]}, "in_HSE06": {"both_charges_can_be_the_lowest": true, "mass_weighted_distortion_angstrom_root_u": 9.2, "note": "The two charges differ in their bonds, so the distortion and any relaxation energy include that rebonding, which may have a barrier.", "from the edges of amorphous InGa₃Zn₂O₈, eV": {"over_valence": 1.69, "under_conduction": 1.17}, "from the edges of amorphous Al₂O₃, eV": {"over_valence": 1.44, "under_conduction": 4.0}, "at the fixed atoms of charge +1": {"vertical_level_eV": 3.62, "relaxation_energy_eV": 1.92}, "eV in a cell of twice the area": 1.64}}, {"charges": "0/−1", "eV": {"HSE06": 2.72, "HISS": 3.16, "TASK": 1.51, "r²SCAN": 1.6}, "against amorphous InGa₃Zn₂O₈": {"in the gap": ["HSE06", "HISS", "TASK", "r²SCAN"]}, "in_HSE06": {"both_charges_can_be_the_lowest": false, "mass_weighted_distortion_angstrom_root_u": 8.8, "note": "The two charges differ in their bonds, so the distortion and any relaxation energy include that rebonding, which may have a barrier.", "from the edges of amorphous InGa₃Zn₂O₈, eV": {"over_valence": 2.72, "under_conduction": 0.14}, "from the edges of amorphous Al₂O₃, eV": {"over_valence": 2.47, "under_conduction": 2.97}, "eV in a cell of twice the area": 2.79}}, {"charges": "0/−2", "eV": {"HSE06": 2.09, "HISS": 2.62, "TASK": 0.96, "r²SCAN": 1.12}, "against amorphous InGa₃Zn₂O₈": {"in the gap": ["HSE06", "HISS", "TASK", "r²SCAN"]}, "in_HSE06": {"both_charges_can_be_the_lowest": true, "mass_weighted_distortion_angstrom_root_u": 14.2, "note": "The two charges differ in their bonds, so the distortion and any relaxation energy include that rebonding, which may have a barrier.", "from the edges of amorphous InGa₃Zn₂O₈, eV": {"over_valence": 2.09, "under_conduction": 0.77}, "from the edges of amorphous Al₂O₃, eV": {"over_valence": 1.83, "under_conduction": 3.6}, "eV in a cell of twice the area": 2.2}}, {"charges": "−1/−2", "eV": {"HSE06": 1.45, "HISS": 2.08, "TASK": 0.42, "r²SCAN": 0.64}, "against amorphous InGa₃Zn₂O₈": {"in the gap": ["HSE06", "HISS", "TASK", "r²SCAN"]}, "in_HSE06": {"both_charges_can_be_the_lowest": false, "mass_weighted_distortion_angstrom_root_u": 10.4, "note": "The two charges differ in their bonds, so the distortion and any relaxation energy include that rebonding, which may have a barrier.", "from the edges of amorphous InGa₃Zn₂O₈, eV": {"over_valence": 1.45, "under_conduction": 1.41}, "from the edges of amorphous Al₂O₃, eV": {"over_valence": 1.2, "under_conduction": 4.24}, "at the fixed atoms of charge −1": {"vertical_level_eV": 3.49, "relaxation_energy_eV": 2.04}, "at the fixed atoms of charge −2": {"vertical_level_eV": 0.29, "relaxation_energy_eV": 1.16}, "eV in a cell of twice the area": 1.6}}], "U = E(q+1) + E(q−1) − 2E(q), in eV, by q": {"0": {"HSE06": 1.03, "HISS": 0.82, "TASK": 0.8, "r²SCAN": 0.9}, "−1": {"HSE06": -1.27, "HISS": -1.08, "TASK": -1.09, "r²SCAN": -0.96}}, "charge_states": [{"charge": "+1", "formation_energy_eV": {"HSE06": -0.72, "HISS": -1.32, "r²SCAN": 0.09}, "in_HSE06": {"net_spin_moment_mu_B": 1, "atoms": [{"atom": "O271", "bonds_angstrom": {"O84": 1.299, "Zn59": 2.141}, "bond_angles_degrees": [113.8], "iao_charge": -0.28}, {"atom": "O84", "bonds_angstrom": {"O271": 1.299, "Ga14": 2.017}, "bond_angles_degrees": [117.9], "iao_charge": -0.2, "iao_charge_in_the_clean_stack": -0.92}, {"atom": "Ga7", "bonds_angstrom": {"O225": 1.864, "O117": 1.877, "O102": 1.879, "O119": 1.942}, "bond_angles_degrees": [92.7, 93.6, 100.5, 103.1, 130.6, 142.5], "iao_charge": 1.16, "iao_charge_in_the_clean_stack": 1.17}, {"atom": "Ga25", "bonds_angstrom": {"O225": 1.879, "O229": 1.887, "O122": 1.892, "O106": 1.907}, "bond_angles_degrees": [89.3, 100.0, 104.8, 116.1, 116.6, 121.2], "iao_charge": 1.16, "iao_charge_in_the_clean_stack": 1.15}, {"atom": "O117", "bonds_angstrom": {"Ga8": 1.83, "Ga7": 1.877, "In31": 2.433}, "bond_angles_degrees": [105.4, 118.4, 136.1], "iao_charge": -0.8, "iao_charge_in_the_clean_stack": -0.8}, {"atom": "Zn59", "bonds_angstrom": {"O112": 1.928, "O138": 1.936, "O241": 1.977, "O271": 2.141}, "bond_angles_degrees": [84.9, 91.6, 94.7, 104.5, 121.4, 134.1], "iao_charge": 1.52, "iao_charge_in_the_clean_stack": 1.53}, {"atom": "O106", "bonds_angstrom": {"Ga11": 1.883, "Ga25": 1.907, "In31": 2.259}, "bond_angles_degrees": [113.5, 117.7, 126.5], "iao_charge": -0.77, "iao_charge_in_the_clean_stack": -0.79}, {"atom": "Al179", "bonds_angstrom": {"O112": 1.754, "O62": 1.802, "O134": 1.818, "O216": 1.825}, "bond_angles_degrees": [93.2, 96.4, 98.5, 106.6, 120.7, 143.4], "iao_charge": 1.28, "iao_charge_in_the_clean_stack": 1.27}], "new_bonds_angstrom": {"Ga3–O103": 2.12, "Ga7–O117": 1.88, "Zn59–O271": 2.14, "O84–O271": 1.3, "Al150–O236": 2.18}, "broken_bonds_angstrom": {"Ga7–O84": 2.58, "Ga25–O117": 2.78, "Zn59–O84": 2.92, "O106–Al179": 2.44}, "largest_move_of_a_host_atom_angstrom": {"within 5 Å": 0.94, "beyond": 0.31}, "hirshfeld_spins": {"O271": 0.51, "O84": 0.42}, "hyperfine_couplings_MHz": [{"atom": "O271", "isotope": "O-17", "isotropic": -47.7, "principal_values": [-239.8, 46.5, 50.2]}, {"atom": "O84", "isotope": "O-17", "isotropic": -43.9, "principal_values": [-201.7, 32.3, 37.8]}, {"atom": "Ga14", "isotope": "Ga-69", "isotropic": -31.9, "principal_values": [-34.1, -32.3, -29.2]}, {"atom": "Ga2", "isotope": "Ga-69", "isotropic": -10.5, "principal_values": [-11.6, -11.1, -8.8]}], "localised_orbitals": [{"eV": -0.01, "spin": "down", "filling": 1.0, "share_on_the_near_atoms": 0.72, "largest_shares": {"O271": 0.33, "O84": 0.23}}, {"eV": 3.0, "spin": "down", "filling": 0.0, "share_on_the_near_atoms": 0.97, "largest_shares": {"O271": 0.48, "O84": 0.4}}], "included_correction_for_periodic_images_eV": 0.07, "near_atoms_angstrom": {"O84": [0.1, 0.72, 0.02], "O271": [0.6, -0.34, -0.55], "Ga14": [-1.87, 0.71, 0.46], "Zn59": [-0.84, -1.51, -1.61], "O138": [-2.31, -0.63, -0.7], "O62": [-0.8, -1.84, 1.69], "Al182": [0.46, -1.02, 2.72], "O113": [2.0, -0.25, 2.18], "O115": [0.02, 0.73, 3.05], "Ga7": [2.11, 2.31, -0.34], "O241": [-0.43, -0.32, -3.14], "O102": [1.55, 1.93, -2.09], "O264": [-1.93, 2.49, 0.77], "O260": [-2.55, 0.07, 2.09], "O225": [1.46, 2.61, 1.39], "Ga2": [1.29, 0.32, -3.06], "O112": [-0.15, -3.2, -1.01], "Al179": [-0.44, -3.32, 0.72], "O119": [3.43, 0.91, -0.07], "O134": [1.18, -3.56, 1.5], "O216": [-2.15, -3.95, 0.67], "O117": [2.32, 4.14, -0.67], "O122": [-0.34, 3.78, 2.94], "Ga25": [1.0, 4.39, 1.75], "O106": [-0.09, 5.28, 0.46], "In31": [0.9, -5.04, -1.45], "Ga11": [-1.97, 5.24, 0.37], "Ga8": [3.94, 4.91, -0.31], "O229": [2.21, 5.36, 2.84]}}, "change of HSE06's formation energy in a cell of twice the area, eV": 0.0, "higher_forms_without_the_electronic_search": {"HSE06": [{"eV_higher": 0.05, "net_spin_moment_mu_B": 1, "new_bonds_angstrom": {"Ga3–O103": 2.0, "Ga7–O271": 1.9, "Ga14–O271": 1.86, "Zn59–O90": 2.26, "Zn59–O271": 2.01, "O84–O138": 1.31}, "broken_bonds_angstrom": {"Ga7–O84": 4.27, "Ga14–O138": 2.69, "Zn59–O84": 2.86, "Zn59–O138": 2.34}}], "r²SCAN": [{"eV_higher": 0.07, "net_spin_moment_mu_B": 1, "new_bonds_angstrom": {"Ga3–O103": 2.03, "Ga7–O271": 1.91, "Ga14–O271": 1.86, "Zn59–O90": 2.27, "Zn59–O271": 2.0, "O84–O138": 1.34}, "broken_bonds_angstrom": {"Ga7–O84": 4.28, "Ga14–O138": 2.68, "Zn59–O84": 2.83, "Zn59–O138": 2.33}}, {"eV_higher": 0.31, "net_spin_moment_mu_B": 1, "new_bonds_angstrom": {"Ga3–O103": 2.12, "Ga7–O117": 1.93, "Ga39–O72": 2.25, "Zn59–O266": 2.26, "O84–O271": 1.33, "Al182–O271": 2.14}, "broken_bonds_angstrom": {"Ga7–O84": 2.72, "Zn59–O84": 2.96}}]}}, {"charge": "0", "formation_energy_eV": {"HSE06": 0.97, "HISS": 1.02, "r²SCAN": 0.79}, "in_HSE06": {"net_spin_moment_mu_B": 0, "atoms": [{"atom": "O271", "bonds_angstrom": {"O84": 1.435, "Ga14": 1.933, "Zn59": 2.125}, "bond_angles_degrees": [92.3, 100.2, 108.1], "iao_charge": -0.51}, {"atom": "Ga14", "bonds_angstrom": {"O264": 1.81, "O138": 1.861, "O260": 1.896, "O271": 1.933}, "bond_angles_degrees": [86.9, 100.4, 100.7, 112.2, 117.4, 140.2], "iao_charge": 1.14, "iao_charge_in_the_clean_stack": 1.12}, {"atom": "O84", "bonds_angstrom": {"O271": 1.435, "Ga7": 1.946, "Ga2": 2.093}, "bond_angles_degrees": [102.2, 122.5, 122.9], "iao_charge": -0.42, "iao_charge_in_the_clean_stack": -0.92}, {"atom": "Zn59", "bonds_angstrom": {"O112": 1.918, "O138": 1.939, "O241": 2.007, "O271": 2.125}, "bond_angles_degrees": [79.8, 99.9, 103.1, 108.4, 123.1, 128.8], "iao_charge": 1.52, "iao_charge_in_the_clean_stack": 1.53}], "new_bonds_angstrom": {"Ga2–O84": 2.09, "Ga3–O103": 2.1, "Ga7–O117": 2.02, "Ga14–O271": 1.93, "Zn59–O271": 2.13, "O84–O271": 1.43}, "broken_bonds_angstrom": {"Ga14–O84": 2.74, "Zn59–O84": 2.77}, "largest_move_of_a_host_atom_angstrom": {"within 5 Å": 1.1, "beyond": 0.3}, "localised_orbitals": [{"eV": 0.19, "spin": "both", "filling": 1.0, "share_on_the_near_atoms": 0.56, "largest_shares": {"O271": 0.2, "O84": 0.17, "O237": 0.12, "O138": 0.07}}], "included_correction_for_periodic_images_eV": 0.0, "near_atoms_angstrom": {"O271": [0.0, 0.0, 0.0], "O84": [0.61, 0.96, -0.88], "Ga14": [-1.77, 0.64, 0.44], "Zn59": [-0.76, -1.39, -1.42], "O138": [-2.42, -0.64, -0.75], "O62": [-0.82, -1.96, 1.73], "Al182": [0.49, -1.08, 2.63], "Ga7": [2.0, 2.19, -0.3], "O113": [2.05, -0.29, 2.23], "O264": [-1.81, 2.42, 0.72], "Ga2": [1.25, 0.46, -2.81], "O115": [0.01, 0.62, 3.05], "O241": [-0.44, -0.36, -3.11], "O225": [1.41, 2.48, 1.46], "O260": [-2.54, 0.02, 2.06], "O112": [-0.13, -3.14, -0.94], "O119": [3.44, 0.9, -0.01]}}, "change of HSE06's formation energy in a cell of twice the area, eV": -0.05, "higher_forms_without_the_electronic_search": {"HSE06": [{"eV_higher": 0.03, "net_spin_moment_mu_B": 0, "new_bonds_angstrom": {"Ga2–O271": 2.06, "Ga3–O103": 2.23, "Ga7–O117": 2.06, "Ga39–O72": 2.16, "Zn59–O271": 2.03, "O84–O271": 1.44}, "broken_bonds_angstrom": {"Zn59–O84": 2.87}}], "r²SCAN": [{"eV_higher": 0.28, "net_spin_moment_mu_B": 0, "new_bonds_angstrom": {"Ga3–O103": 2.12, "Ga7–O271": 1.99, "Zn44–O264": 2.11, "Zn59–O271": 2.13, "O84–O271": 1.51}, "broken_bonds_angstrom": {"Zn44–O253": 2.9, "Zn59–O84": 2.83}}, {"eV_higher": 0.32, "net_spin_moment_mu_B": 0, "new_bonds_angstrom": {"Ga7–O117": 2.09, "Zn59–O271": 2.07, "O84–O271": 1.49, "Al182–O271": 2.11}, "broken_bonds_angstrom": {"Zn59–O84": 2.62}}, {"eV_higher": 0.37, "net_spin_moment_mu_B": 0, "new_bonds_angstrom": {"Ga7–O117": 1.89, "Ga11–O264": 2.05, "Ga14–O271": 1.86, "Zn59–O271": 2.05, "O84–O264": 1.46, "Al182–O271": 1.91}, "broken_bonds_angstrom": {"Ga7–O84": 3.49, "Ga14–O264": 2.8, "Ga25–O117": 2.63, "Zn59–O84": 3.91}}, {"eV_higher": 0.47, "net_spin_moment_mu_B": 0, "new_bonds_angstrom": {"O134–O271": 1.49, "Al149–O271": 1.87, "Al182–O271": 1.89}}, {"eV_higher": 0.53, "net_spin_moment_mu_B": 0, "new_bonds_angstrom": {"O62–O271": 1.46, "Al182–O271": 1.79}, "broken_bonds_angstrom": {"O62–Al182": 2.56}}, {"eV_higher": 0.97, "net_spin_moment_mu_B": 0, "new_bonds_angstrom": {"O105–O271": 1.54, "Al149–O271": 1.82, "Al169–O271": 1.79}}]}}, {"charge": "−1", "formation_energy_eV": {"HSE06": 3.7, "HISS": 4.18, "r²SCAN": 2.4}, "in_HSE06": {"net_spin_moment_mu_B": 1, "atoms": [{"atom": "O271", "bonds_angstrom": {"Ga14": 1.956, "Al182": 2.024, "Zn59": 2.205}, "bond_angles_degrees": [88.6, 113.7, 139.1], "iao_charge": -0.55}, {"atom": "Ga2", "bonds_angstrom": {"O90": 1.815, "O84": 1.817, "O241": 1.87, "O72": 1.916}, "bond_angles_degrees": [89.4, 98.0, 112.0, 116.0, 116.9, 120.7], "iao_charge": 1.04, "iao_charge_in_the_clean_stack": 1.07}, {"atom": "O102", "bonds_angstrom": {"Ga7": 1.827, "Ga39": 1.904, "Zn53": 2.014}, "bond_angles_degrees": [100.7, 122.4, 135.9], "iao_charge": -0.91, "iao_charge_in_the_clean_stack": -0.76}, {"atom": "Ga14", "bonds_angstrom": {"O264": 1.803, "O138": 1.852, "O260": 1.901, "O271": 1.956}, "bond_angles_degrees": [87.8, 100.5, 100.6, 103.3, 123.7, 135.7], "iao_charge": 1.13, "iao_charge_in_the_clean_stack": 1.12}, {"atom": "O84", "bonds_angstrom": {"Ga2": 1.817, "Ga7": 1.829}, "bond_angles_degrees": [116.5], "iao_charge": -0.81, "iao_charge_in_the_clean_stack": -0.92}, {"atom": "Zn59", "bonds_angstrom": {"O112": 1.917, "O138": 1.93, "O241": 2.005, "O271": 2.205}, "bond_angles_degrees": [79.1, 96.6, 100.0, 123.4, 124.6, 126.9], "iao_charge": 1.53, "iao_charge_in_the_clean_stack": 1.53}, {"atom": "O82", "bonds_angstrom": {"Al172": 1.884, "Al153": 1.891, "Al171": 2.068, "Al176": 2.153}, "bond_angles_degrees": [86.9, 91.7, 93.9, 95.8, 97.1, 172.3], "iao_charge": -0.87, "iao_charge_in_the_clean_stack": -0.87}, {"atom": "Al149", "bonds_angstrom": {"O105": 1.745, "O204": 1.762, "O134": 1.763, "O130": 1.778}, "bond_angles_degrees": [93.0, 94.7, 114.0, 114.4, 117.8, 118.7], "iao_charge": 1.3, "iao_charge_in_the_clean_stack": 1.29}], "new_bonds_angstrom": {"Ga2–O84": 1.82, "Ga3–O103": 2.11, "Ga14–O271": 1.96, "Ga39–O72": 2.14, "Zn53–O102": 2.01, "Zn56–O241": 2.14, "Zn59–O271": 2.21, "O82–Al176": 2.15, "Al182–O271": 2.02}, "broken_bonds_angstrom": {"Ga2–O102": 3.02, "Ga14–O84": 3.01, "Zn59–O84": 2.88, "O82–Al149": 2.64, "Al146–O213": 2.6}, "largest_move_of_a_host_atom_angstrom": {"within 5 Å": 1.51, "beyond": 0.38}, "hirshfeld_spins": {"O271": 0.74, "O62": 0.13}, "hyperfine_couplings_MHz": [{"atom": "O271", "isotope": "O-17", "isotropic": -53.0, "principal_values": [-303.3, 71.2, 73.2]}, {"atom": "O62", "isotope": "O-17", "isotropic": -49.5, "principal_values": [-100.1, -24.3, -24.1]}, {"atom": "Ga14", "isotope": "Ga-69", "isotropic": -70.0, "principal_values": [-74.1, -69.3, -66.6]}, {"atom": "O84", "isotope": "O-17", "isotropic": -32.2, "principal_values": [-61.5, -17.7, -17.4]}], "localised_orbitals": [{"eV": 3.0, "spin": "down", "filling": 0.0, "share_on_the_near_atoms": 0.93, "largest_shares": {"O271": 0.67, "O62": 0.13}}], "included_correction_for_periodic_images_eV": 0.04, "near_atoms_angstrom": {"O271": [-0.08, -0.52, 0.5], "O84": [0.68, 1.07, -1.32], "Ga14": [-1.69, 0.59, 0.46], "Zn59": [-0.73, -1.44, -1.39], "O138": [-2.35, -0.56, -0.84], "Al182": [0.48, -1.07, 2.36], "Ga7": [2.01, 2.0, -0.47], "O62": [-0.94, -2.14, 1.79], "O113": [2.07, -0.26, 2.12], "O264": [-1.7, 2.37, 0.74], "O115": [0.02, 0.64, 2.98], "Ga2": [1.13, 0.27, -2.9], "O225": [1.45, 2.52, 1.22], "O260": [-2.56, -0.01, 2.05], "O241": [-0.49, -0.62, -3.2], "O112": [-0.19, -3.23, -0.96], "O119": [3.51, 0.84, -0.05], "O90": [1.99, -1.32, -2.91], "O105": [3.37, -1.9, 0.15], "O134": [1.25, -3.46, 1.45], "O102": [2.67, 2.71, -2.02], "Al149": [2.76, -3.48, 0.54], "O72": [1.75, 1.44, -4.28], "O130": [2.69, -3.97, -1.16], "Ga39": [1.55, 3.38, -3.4], "Al171": [1.6, -3.91, 3.28], "O82": [3.55, -3.27, 3.05], "Zn53": [4.47, 3.35, -2.66], "O204": [3.99, -4.65, 0.98], "Al153": [5.24, -2.46, 2.82], "Al172": [4.15, -5.04, 2.76], "Al176": [3.94, -3.21, 5.17]}}, "change of HSE06's formation energy in a cell of twice the area, eV": 0.02}, {"charge": "−2", "formation_energy_eV": {"HSE06": 5.15, "HISS": 6.25, "r²SCAN": 3.04}, "in_HSE06": {"net_spin_moment_mu_B": 0, "atoms": [{"atom": "O271", "bonds_angstrom": {"Ga14": 1.868, "Al182": 1.914, "Zn59": 2.016}, "bond_angles_degrees": [91.0, 109.9, 128.5], "iao_charge": -0.98}, {"atom": "Ga2", "bonds_angstrom": {"O90": 1.8, "O241": 1.845, "O84": 1.853, "O72": 1.864}, "bond_angles_degrees": [89.7, 92.8, 106.5, 116.1, 124.1, 131.0], "iao_charge": 1.06, "iao_charge_in_the_clean_stack": 1.07}, {"atom": "O102", "bonds_angstrom": {"Ga7": 1.837, "Zn53": 1.955, "Ga8": 2.121, "Ga39": 2.145}, "bond_angles_degrees": [91.7, 96.5, 102.2, 103.9, 130.4, 138.4], "iao_charge": -0.89, "iao_charge_in_the_clean_stack": -0.76}, {"atom": "Ga14", "bonds_angstrom": {"O264": 1.822, "O271": 1.868, "O138": 1.879, "O260": 1.911}, "bond_angles_degrees": [91.1, 99.8, 101.8, 108.7, 122.4, 130.8], "iao_charge": 1.1, "iao_charge_in_the_clean_stack": 1.12}, {"atom": "O84", "bonds_angstrom": {"Ga2": 1.853, "Ga7": 1.912, "Ga39": 1.967}, "bond_angles_degrees": [100.2, 107.8, 123.3], "iao_charge": -0.77, "iao_charge_in_the_clean_stack": -0.92}, {"atom": "Zn59", "bonds_angstrom": {"O112": 1.928, "O138": 1.967, "O271": 2.016, "O241": 2.063}, "bond_angles_degrees": [84.4, 96.0, 107.4, 120.2, 121.0, 122.6], "iao_charge": 1.52, "iao_charge_in_the_clean_stack": 1.53}, {"atom": "Al146", "bonds_angstrom": {"O113": 1.785, "O225": 1.788, "O115": 1.827, "O133": 1.854}, "bond_angles_degrees": [84.2, 92.6, 101.2, 110.1, 114.4, 152.1], "iao_charge": 1.38, "iao_charge_in_the_clean_stack": 1.35}, {"atom": "O213", "bonds_angstrom": {"Al167": 1.758, "Al189": 1.863, "Al186": 1.902}, "bond_angles_degrees": [94.7, 115.3, 120.4], "iao_charge": -0.9, "iao_charge_in_the_clean_stack": -0.85}], "new_bonds_angstrom": {"Ga2–O84": 1.85, "Ga3–O103": 2.16, "Ga8–O102": 2.12, "Ga14–O271": 1.87, "Ga29–O104": 2.3, "Ga29–O261": 2.2, "Ga39–O84": 1.97, "Zn53–O102": 1.96, "Zn56–O241": 2.19, "Zn59–O271": 2.02, "Al182–O271": 1.91}, "broken_bonds_angstrom": {"Ga2–O102": 3.8, "Ga14–O84": 3.88, "Zn59–O84": 3.61, "Al146–O213": 2.81}, "largest_move_of_a_host_atom_angstrom": {"within 5 Å": 2.57, "beyond": 2.06}, "localised_orbitals": [{"eV": 0.56, "spin": "both", "filling": 1.0, "share_on_the_near_atoms": 0.82, "largest_shares": {"O271": 0.45, "O138": 0.14}}], "included_correction_for_periodic_images_eV": 0.2, "near_atoms_angstrom": {"O271": [-0.03, -0.34, 0.41], "Ga14": [-1.65, 0.57, 0.51], "Zn59": [-0.64, -1.33, -1.23], "Al182": [0.43, -1.05, 2.13], "O138": [-2.39, -0.52, -0.83], "O84": [1.01, 1.78, -2.04], "O113": [2.06, -0.26, 2.04], "O115": [0.0, 0.66, 2.92], "Ga7": [2.12, 2.12, -0.53], "O264": [-1.75, 2.38, 0.77], "O225": [1.43, 2.53, 1.12], "O62": [-1.0, -2.23, 1.93], "O241": [-0.47, -0.55, -3.13], "Al146": [1.62, 1.4, 2.5], "O260": [-2.6, -0.02, 2.06], "Ga2": [1.18, 0.28, -3.12], "O112": [-0.33, -3.21, -0.92], "O119": [3.43, 0.76, -0.23], "O90": [1.97, -1.31, -2.81], "O102": [2.96, 3.3, -1.66], "Ga39": [1.41, 3.36, -3.14], "O133": [3.27, 2.11, 2.96], "O72": [1.86, 1.27, -4.54], "O213": [2.02, 1.6, 5.28], "Ga8": [3.69, 4.81, -0.36], "Zn53": [4.58, 3.37, -2.75], "Al186": [3.77, 2.05, 4.71], "Al189": [2.5, -0.08, 5.94], "Al167": [1.23, 2.77, 6.32]}}, "change of HSE06's formation energy in a cell of twice the area, eV": 0.17, "higher_forms_without_the_electronic_search": {"r²SCAN": [{"eV_higher": 0.36, "net_spin_moment_mu_B": 0, "new_bonds_angstrom": {"Ga25–O134": 2.22, "Al149–O271": 1.83, "Al165–O269": 2.11, "Al169–O271": 1.86, "Al182–O271": 1.82, "Al188–O229": 1.96}, "broken_bonds_angstrom": {"Ga25–O229": 2.55, "Al162–O269": 2.66}}, {"eV_higher": 1.04, "net_spin_moment_mu_B": 0, "new_bonds_angstrom": {"Ga2–O84": 1.86, "Ga3–O103": 2.09, "Ga8–O102": 2.19, "Ga14–O268": 2.04, "Ga15–O203": 2.19, "Ga29–O261": 2.12, "Ga37–O261": 2.17, "Ga39–O72": 2.12, "Ga39–O84": 2.01, "Zn53–O102": 1.99, "Zn56–O241": 2.12, "Zn59–O271": 1.97, "Zn60–O218": 2.02, "Al169–O271": 2.11, "Al182–O271": 1.86}, "broken_bonds_angstrom": {"Ga2–O102": 3.6, "Ga14–O84": 4.24, "Ga39–O261": 3.31, "Zn53–O218": 2.31, "Zn59–O84": 3.28, "O82–Al149": 2.45}}]}}], "charges_tried_and_not_held": {"HSE06": {"+2": "the charge or a change of bonds went elsewhere in the stack"}, "r²SCAN": {"+2": "the charge or a change of bonds went elsewhere in the stack"}}, "agreement_of_the_functionals": {"formation_energies_of_one_sign": "3 of 4"}, "levels_in_a_second_code_eV": {"about": "Single points in VASP 6.6.1, at 600 eV in r²SCAN and 450 eV in HSE06, on the same structures, in the lowest of the spins tried and with no test of where the charge lies, with the same correction, and lined up with our DFT code's band edges by the middle of the clean cell's gap.", "r²SCAN": {"+1/0": 0.65, "0/−1": 1.64, "0/−2": 1.14, "−1/−2": 0.64}}, "run_times": ["r²SCAN relaxation in our DFT code, 30 runs (270 to 271 atoms): 85 to 4,138 s each on 16 vCPUs (AMD EPYC, AMD EPYC 9755, Intel Xeon).", "search of the defect's forms with the learned potential PET-MAD, 2 runs (271 atoms): 674 to 866 s each on 16 vCPUs (AMD EPYC).", "r²SCAN single point with a search for lower states in our DFT code, 5 runs (270 to 271 atoms): 137 to 458 s each on 16 vCPUs (AMD EPYC, Intel Xeon).", "r²SCAN rough single points on the proposed forms in our DFT code, 8 runs (271 atoms): 94 to 198 s each on 16 vCPUs (AMD EPYC, Intel Xeon).", "relaxations with a learned potential, and not DFT, 8 runs (271 atoms): 10 to 18 s each on one shared H100.", "HSE06 relaxation in our DFT code, 2 runs (270 to 540 atoms): 25 to 29 s each on one H200.", "HSE06 single point with a search for lower states in our DFT code, 7 runs (270 to 271 atoms): 588 to 3,718 s each on 32 vCPUs (AMD EPYC, Intel Xeon).", "HSE06 relaxation in our DFT code, 4 runs (271 atoms): 797 to 2,253 s each on 32 vCPUs (AMD EPYC, Intel Xeon).", "HSE06 relaxation in our DFT code, 3 runs (271 atoms): 451 to 496 s each on 16 vCPUs (AMD EPYC, Intel Xeon).", "HISS single point with a search for lower states in our DFT code, 5 runs (270 to 271 atoms): 559 to 1,024 s each on 32 vCPUs (AMD EPYC, Intel Xeon).", "TASK single point with a search for lower states in our DFT code, 5 runs (270 to 271 atoms): 145 to 572 s each on 16 vCPUs (AMD EPYC, Intel Xeon).", "HSE06 single point with a search for lower states in our DFT code (271 atoms): 431 s on one H100.", "HSE06 relaxation in our DFT code, 4 runs (541 atoms): 46 to 117 s each on one H100."]}